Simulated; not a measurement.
{"material": "amorphous Si₅₃Ca₄₇ oxynitride with 37% N", "family": "silicate glasses and oxynitrides", "design": {"base": "Si", "second": "Ca", "second_percent": 47, "third": null, "third_percent": 0, "fourth": null, "fourth_percent": 0, "nitrogen": 37}, "nominal_atomic_percent": {"Ca": 20.51, "N": 20.85, "O": 35.5, "Si": 23.13}, "method": "One cell of this glass, which learned potentials quenched from the melt and DFT then relaxed. One cell's values scatter about the glass's. Springs kept the hot anions from pairing. So fast a quench leaves more disorder than a real glass has, and the composition may really crystallise or unmix. VASP then calculated the cells in r²SCAN+rVV10 at one k-point, without spin. A cell counts as relaxed if no force is over 0.15 eV/Å. A learned potential proposes how the ions follow a strain or a field, and directions in which it slides are pinned. That can leave one cell's modulus a fifth too high. The moduli are Voigt's averages, an upper bound. Neighbours are counted within 1.32 times the cation's usual distance to its three nearest anions, and their means are over the cations. The mean bond length averages each kind of bond's median. The formation energy is from the elements' crystals and molecules, whose runs had their own cutoff and k-meshes, with no correction. The electrons' responses are plain r²SCAN's. The spectrum is of independent electrons on a finer mesh, with the empty bands raised by HSE06's shift. Tauc's line is fitted where α is 30,000 to 200,000 per cm, and no gap is given where it ends well below the cells' lowest transitions. The index is at 633 nm, from ε∞ in a finite field, with that spectrum's dispersion.", "check_against_measurements": {"summary": "Against measurements on dense films and bulk glasses of oxides and oxynitrides, this method's mean error, and its root-mean-square error in a change, were: density 1% low and 5% (45 cases); Young's modulus 18% low and 21% (29 cases); index 1% high and 3% (34 cases); dielectric constant κ 3% low and 37% (76 cases); Tauc gap 13% low and 23% (31 cases, and 1 with no value). Over amorphous materials of all sorts, they were 1% high and 2% for 50 bond lengths, and 1% high and 13% for 53 coordination numbers. No formation energy or thermal conductivity was compared.", "properties": {"density": {"bar": "met", "least_change_taken_as_resolved": "12%"}, "Young's modulus": {"bar": "missed, with an error in a change of 21% (23% among films), against a bar of 11% and 64% for predicting no change", "least_change_taken_as_resolved": "26%"}, "refractive index": {"bar": "missed, with an error in a change of 4.1% among films, against a bar of 3.5% and 19% for predicting no change", "least_change_taken_as_resolved": "7%"}, "dielectric constant κ": {"bar": "missed, with an error in a change of 37% (45% among films), against a bar of 15% and 90% for predicting no change", "least_change_taken_as_resolved": "57%"}, "Tauc gap": {"bar": "missed, with an error in a change of 23%, against a bar of 9% and 39% for predicting no change", "least_change_taken_as_resolved": "26%"}, "mean bond length": {"bar": "missed, with an error in a change of 2.7% among films, against a bar of 2% and 22% for predicting no change", "least_change_taken_as_resolved": "4%"}, "mean coordination number": {"bar": "missed, with an error in a change of 13% (15% among films), against a bar of 10% and 69% for predicting no change", "least_change_taken_as_resolved": "17%"}}}, "atoms_in_the_cell": {"Ca": 20, "N": 20, "O": 34, "Si": 22}, "density_g_per_cm3": 2.998, "youngs_modulus_gpa": 111.261, "mean_coordination": 5.048, "mean_bond_length_angstrom": 2.13, "formation_energy_ev_per_atom": -2.497, "static_dielectric_constant": 10.952, "refractive_index": 1.824, "tauc_gap_ev": 4.999, "bulk_modulus_gpa": 89.774, "shear_modulus_gpa": 43.01, "electronic_dielectric_constant": 3.244, "hse06_gap_between_levels_at_gamma_ev": 4.341, "failures": [], "structure_from_the_learned_potential": {"cubic_cell_side_angstrom": 10.785, "positions_angstrom": {"Ca": [[6.934, 4.966, 1.644], [3.831, 5.765, 0.669], [3.426, 4.174, 8.082], [7.36, 0.22, 3.785], [1.949, 6.776, 6.126], [8.154, 9.853, 8.536], [8.92, 7.106, 3.738], [4.727, 4.62, 4.499], [1.636, 6.65, 2.902], [1.197, 9.74, 4.028], [9.518, 7.563, 0.504], [3.18, 2.272, 0.679], [9.249, 1.444, 1.21], [7.004, 1.916, 6.672], [4.404, 10.001, 6.264], [0.931, 4.082, 0.144], [10.783, 3.638, 6.529], [7.153, 5.197, 7.565], [3.488, 8.952, 9.459], [5.47, 0.627, 9.651]], "N": [[2.859, 2.734, 4.217], [5.553, 7.838, 5.523], [9.552, 1.625, 7.42], [6.243, 3.246, 3.048], [0.027, 3.222, 3.324], [0.376, 1.268, 5.292], [2.293, 2.358, 6.968], [2.954, 7.906, 4.298], [5.219, 9.047, 2.656], [2.945, 0.304, 4.88], [5.534, 2.742, 0.342], [8.409, 4.835, 3.6], [7.448, 4.551, 9.999], [4.517, 1.1, 2.484], [7.518, 1.728, 9.284], [5.687, 6.813, 8.335], [8.479, 2.213, 4.658], [10.171, 5.721, 9.988], [5.165, 6.493, 2.817], [9.911, 0.405, 9.923]], "O": [[0.856, 1.58, 0.926], [7.607, 7.408, 1.83], [1.402, 9.864, 10.572], [5.384, 1.308, 5.08], [2.274, 4.435, 2.136], [7.957, 7.9, 9.697], [1.841, 1.448, 9.504], [2.952, 4.207, 10.241], [5.916, 9.342, 9.176], [9.389, 5.163, 7.398], [3.489, 8.104, 7.354], [10.683, 7.82, 5.162], [7.755, 8.907, 4.287], [1.151, 5.28, 7.828], [3.719, 0.228, 8.201], [2.542, 7.669, 0.643], [0.412, 8.561, 1.964], [10.556, 7.533, 7.821], [8.255, 7.764, 6.511], [5.581, 7.427, 0.233], [1.519, 5.028, 4.628], [5.625, 3.3, 8.378], [9.871, 3.125, 9.656], [9.824, 0.479, 3.14], [1.169, 10.745, 7.498], [10.414, 5.906, 2.283], [4.231, 10.402, 0.322], [2.597, 9.931, 2.166], [4.087, 5.691, 6.446], [6.694, 4.028, 5.602], [7.124, 0.951, 1.694], [6.853, 10.09, 6.505], [9.247, 3.938, 1.144], [9.793, 9.824, 6.638]], "Si": [[4.547, 7.796, 3.893], [6.003, 7.693, 1.862], [6.352, 7.808, 9.523], [5.951, 2.06, 1.866], [4.072, 1.361, 4.127], [7.07, 8.679, 5.71], [1.723, 8.977, 1.134], [9.754, 4.484, 2.686], [0.725, 0.608, 10.424], [1.696, 3.822, 3.55], [9.074, 4.457, 10.27], [2.094, 1.671, 5.424], [10.573, 0.502, 6.761], [9.2, 1.714, 9.056], [6.53, 3.128, 9.746], [10.013, 1.789, 4.074], [7.486, 3.542, 4.234], [4.224, 10.261, 1.914], [4.734, 7.102, 6.973], [10.506, 5.905, 8.314], [9.865, 8.187, 6.491], [2.333, 1.033, 7.997]]}}, "structure_relaxed_by_dft": {"cubic_cell_side_angstrom": 10.752, "positions_angstrom": {"Ca": [[6.916, 4.953, 1.647], [3.855, 5.73, 0.618], [3.408, 4.165, 8.047], [7.344, 0.213, 3.789], [1.932, 6.752, 6.096], [8.113, 9.837, 8.505], [8.951, 7.114, 3.679], [4.711, 4.614, 4.483], [1.672, 6.609, 2.861], [1.204, 9.685, 4.031], [9.494, 7.58, 0.469], [3.153, 2.289, 0.717], [9.214, 1.45, 1.205], [6.976, 1.919, 6.659], [4.414, 9.974, 6.25], [0.927, 4.081, 0.137], [10.746, 3.639, 6.479], [7.125, 5.197, 7.545], [3.468, 8.913, 9.418], [5.43, 0.64, 9.62]], "N": [[2.855, 2.72, 4.209], [5.532, 7.806, 5.509], [9.513, 1.63, 7.397], [6.224, 3.247, 3.054], [0.029, 3.199, 3.3], [0.375, 1.257, 5.272], [2.277, 2.348, 6.949], [2.939, 7.869, 4.274], [5.214, 9.028, 2.662], [2.947, 0.29, 4.866], [5.51, 2.765, 0.354], [8.389, 4.839, 3.599], [7.412, 4.561, 9.961], [4.504, 1.102, 2.468], [7.486, 1.729, 9.269], [5.626, 6.778, 8.329], [8.46, 2.211, 4.645], [10.137, 5.71, 9.965], [5.158, 6.467, 2.801], [9.881, 0.403, 9.895]], "O": [[0.853, 1.579, 0.941], [7.601, 7.387, 1.808], [1.392, 9.822, 10.546], [5.383, 1.287, 5.059], [2.299, 4.391, 2.118], [7.927, 7.882, 9.642], [1.85, 1.439, 9.494], [2.94, 4.185, 10.194], [5.887, 9.323, 9.125], [9.363, 5.149, 7.371], [3.454, 8.085, 7.317], [10.659, 7.796, 5.161], [7.745, 8.86, 4.268], [1.157, 5.261, 7.811], [3.708, 0.22, 8.169], [2.536, 7.628, 0.644], [0.414, 8.526, 1.986], [10.533, 7.515, 7.818], [8.224, 7.731, 6.518], [5.562, 7.42, 0.234], [1.504, 5.007, 4.605], [5.59, 3.288, 8.353], [9.837, 3.12, 9.634], [9.78, 0.458, 3.124], [1.159, 10.706, 7.483], [10.417, 5.87, 2.258], [4.226, 10.353, 0.316], [2.596, 9.899, 2.169], [4.058, 5.67, 6.409], [6.67, 4.019, 5.6], [7.104, 0.955, 1.699], [6.839, 10.056, 6.472], [9.188, 3.93, 1.147], [9.747, 9.796, 6.625]], "Si": [[4.538, 7.767, 3.885], [5.993, 7.679, 1.86], [6.317, 7.787, 9.486], [5.931, 2.068, 1.869], [4.062, 1.355, 4.111], [7.051, 8.633, 5.688], [1.721, 8.942, 1.142], [9.726, 4.467, 2.681], [0.723, 0.602, 10.403], [1.693, 3.793, 3.534], [9.035, 4.454, 10.241], [2.09, 1.649, 5.41], [10.534, 0.503, 6.743], [9.166, 1.712, 9.032], [6.503, 3.132, 9.722], [9.984, 1.771, 4.054], [7.472, 3.543, 4.231], [4.22, 10.229, 1.911], [4.702, 7.079, 6.95], [10.478, 5.889, 8.301], [9.832, 8.161, 6.49], [2.323, 1.029, 7.98]]}}, "run_times": ["melt and quench on the learned potential PET-MAD-S 1.6 (with VASP's single points, to correct its pressure), 6 runs (96 to 103 atoms): 5,352 to 6,478 s each on 4 vCPUs (Intel Xeon).", "r²SCAN+rVV10 relaxation in VASP, 6 runs (96 to 103 atoms): 194 to 386 s each on 16 vCPUs (AMD EPYC, Intel Xeon).", "r²SCAN response to a field in VASP, 4 runs (96 to 97 atoms): 689 to 1,609 s each on 16 vCPUs (AMD EPYC, Intel Xeon).", "r²SCAN+rVV10 force constants in VASP, 4 runs (96 to 97 atoms): 455 to 822 s each on 16 vCPUs (AMD EPYC, Intel Xeon).", "r²SCAN+rVV10 elastic constants in VASP, 6 runs (96 to 103 atoms): 521 to 778 s each on 16 vCPUs (AMD EPYC, Intel Xeon).", "HSE06 levels in VASP, 4 runs (96 to 97 atoms): 130 to 193 s each on 16 vCPUs (AMD EPYC, Intel Xeon).", "r²SCAN optical spectrum in VASP, 4 runs (96 to 97 atoms): 415 to 726 s each on 16 vCPUs (AMD EPYC, Intel Xeon)."]}